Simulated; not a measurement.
{"series": "Capture at the levels of Sn_Hf–Zr_Hf in monoclinic HfO₂", "what_changes": "the charge", "about": "These values are gathered from the members' own records, and the series may have further members that aren't given here. A pair of members is compared in the methods that have both. The methods disagree on it if two put it in opposite orders, each by more than any stated margin, and it's otherwise too close to tell if one is within that margin. Signs are counted likewise. A percentage is null where the mean size is within the margin. Agreement between methods doesn't show that they're right.", "quantities": [{"quantity": "the level above the valence band, in eV", "methods_and_checks": ["DFT, in supercells of 120 to 224 sites, with the screened hybrid HSE06, r²SCAN with 1/ε∞ of exact exchange (DD-r²SCAN), the middle-range hybrid HISS and plain r²SCAN. Each has its own band edges and its own curves, along the line between the two charges' minima. A small v is a vacancy. HSE06's levels passed their lab check, missing 55 measured ones, mostly in Si, Ge and GaN, by 0.13 eV on average (10% of the gap), while HISS's and r²SCAN's failed it. HSE06's differences within a host missed by 0.14 eV, nearly their own mean size, its only three in oxides were about 0.4 eV too shallow, and no gate oxide or silicon nitride was checked."], "members": [{"member": "(0/-1)", "note": "-1 is never the stable charge.", "HSE06": 4.77, "DD-r²SCAN": 5.34, "HISS": 5.55, "r²SCAN": 3.99}, {"member": "(-1/-2)", "note": "-1 is never the stable charge.", "HSE06": 4.31, "DD-r²SCAN": 4.86, "HISS": 5.01, "r²SCAN": 3.6}], "agreement": {"margin": 0.03, "all methods": {"on_each_member's_sign": {"disagree": 0}, "on_each_pair's_order": {"disagree": 0}}, "DD-r²SCAN against HSE06": {"on_each_member's_sign": {"disagree": 0}, "on_each_pair's_order": {"disagree": 0}, "mean_difference": 0.56, "mean_absolute_difference_as_percent_of_the_mean_size": 12.3, "mean_absolute_difference_in_changes_between_members_as_percent_of_their_mean_size": 4.3}, "HISS against HSE06": {"on_each_member's_sign": {"disagree": 0}, "on_each_pair's_order": {"disagree": 0}, "mean_difference": 0.74, "mean_absolute_difference_as_percent_of_the_mean_size": 16.3, "mean_absolute_difference_in_changes_between_members_as_percent_of_their_mean_size": 17.4}, "r²SCAN against HSE06": {"on_each_member's_sign": {"disagree": 0}, "on_each_pair's_order": {"disagree": 0}, "mean_difference": -0.745, "mean_absolute_difference_as_percent_of_the_mean_size": 16.4, "mean_absolute_difference_in_changes_between_members_as_percent_of_their_mean_size": 15.2}}}, {"quantity": "the mean of the two charges' relaxation energies, in eV", "methods_and_checks": ["DFT, in supercells of 120 to 224 sites, with the screened hybrid HSE06, r²SCAN with 1/ε∞ of exact exchange (DD-r²SCAN), the middle-range hybrid HISS and plain r²SCAN. Each has its own band edges and its own curves, along the line between the two charges' minima. A small v is a vacancy. These missed their lab check: 20 in HSE06, mostly in GaN, were too large by 0.17 eV on average (53% of their mean), as an offset and not a factor, though changes within a host were good to 28%."], "members": [{"member": "(0/-1)", "note": "-1 is never the stable charge. HSE06's, DD-r²SCAN's, HISS's and r²SCAN's rest on an extended curve.", "HSE06": 1.21, "DD-r²SCAN": 1.3, "HISS": 1.4, "r²SCAN": 1.03}, {"member": "(-1/-2)", "note": "-1 is never the stable charge.", "HSE06": 1.13, "DD-r²SCAN": 1.19, "HISS": 1.26, "r²SCAN": 1.03}], "agreement": {"margin": 0.03, "all methods": {"on_each_member's_sign": {"disagree": 0}, "on_each_pair's_order": {"agree": 0, "disagree": 0}}, "DD-r²SCAN against HSE06": {"on_each_member's_sign": {"disagree": 0}, "on_each_pair's_order": {"disagree": 0}, "mean_difference": 0.075, "mean_absolute_difference_as_percent_of_the_mean_size": 6.4, "mean_absolute_difference_in_changes_between_members_as_percent_of_their_mean_size": 37.5}, "HISS against HSE06": {"on_each_member's_sign": {"disagree": 0}, "on_each_pair's_order": {"disagree": 0}, "mean_difference": 0.16, "mean_absolute_difference_as_percent_of_the_mean_size": 13.7, "mean_absolute_difference_in_changes_between_members_as_percent_of_their_mean_size": 75.0}, "r²SCAN against HSE06": {"on_each_member's_sign": {"disagree": 0}, "on_each_pair's_order": {"agree": 0, "disagree": 0}, "mean_difference": -0.14, "mean_absolute_difference_as_percent_of_the_mean_size": 12.0, "mean_absolute_difference_in_changes_between_members_as_percent_of_their_mean_size": 100.0}}}, {"quantity": "the classical barrier to capturing an electron, in eV, where the level is in the gap and the curves give one under 2.5", "methods_and_checks": ["DFT, in supercells of 120 to 224 sites, with the screened hybrid HSE06, r²SCAN with 1/ε∞ of exact exchange (DD-r²SCAN), the middle-range hybrid HISS and plain r²SCAN. Each has its own band edges and its own curves, along the line between the two charges' minima. A small v is a vacancy. These missed their lab check: half of 16 in HSE06 were 0.12 to 2.3 eV where the measured activation energy is under 0.09, so a high one doesn't show that the real capture is slow."], "members": [{"member": "(0/-1)", "note": "-1 is never the stable charge. HSE06's, DD-r²SCAN's, HISS's and r²SCAN's rest on an extended curve.", "HSE06": 0.01, "DD-r²SCAN": 0.0, "HISS": 0.01, "r²SCAN": 0.03}, {"member": "(-1/-2)", "note": "-1 is never the stable charge.", "HSE06": 0.03, "DD-r²SCAN": 0.09, "HISS": 0.03, "r²SCAN": 0.0}], "agreement": {"margin": 0.03, "all methods": {"on_each_member's_sign": {"agree": 0, "disagree": 0}, "on_each_pair's_order": {"agree": 0, "disagree": 0}}, "DD-r²SCAN against HSE06": {"on_each_member's_sign": {"agree": 0, "disagree": 0}, "on_each_pair's_order": {"agree": 0, "disagree": 0}, "mean_difference": 0.025, "mean_absolute_difference_as_percent_of_the_mean_size": null, "mean_absolute_difference_in_changes_between_members_as_percent_of_their_mean_size": null}, "HISS against HSE06": {"on_each_member's_sign": {"agree": 0, "disagree": 0}, "on_each_pair's_order": {"agree": 0, "disagree": 0}, "mean_difference": 0.0, "mean_absolute_difference_as_percent_of_the_mean_size": null, "mean_absolute_difference_in_changes_between_members_as_percent_of_their_mean_size": null}, "r²SCAN against HSE06": {"on_each_member's_sign": {"agree": 0, "disagree": 0}, "on_each_pair's_order": {"agree": 0, "disagree": 0}, "mean_difference": -0.005, "mean_absolute_difference_as_percent_of_the_mean_size": null, "mean_absolute_difference_in_changes_between_members_as_percent_of_their_mean_size": null}}}, {"quantity": "the classical barrier to capturing a hole, in eV, where the level is in the gap and the curves give one under 2.5", "methods_and_checks": ["DFT, in supercells of 120 to 224 sites, with the screened hybrid HSE06, r²SCAN with 1/ε∞ of exact exchange (DD-r²SCAN), the middle-range hybrid HISS and plain r²SCAN. Each has its own band edges and its own curves, along the line between the two charges' minima. A small v is a vacancy. These missed their lab check: half of 16 in HSE06 were 0.12 to 2.3 eV where the measured activation energy is under 0.09, so a high one doesn't show that the real capture is slow."], "members": [{"member": "(0/-1)", "note": "-1 is never the stable charge. HSE06's is over 2.5."}, {"member": "(-1/-2)", "note": "-1 is never the stable charge. HSE06's is over 2.5."}]}]}